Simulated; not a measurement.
{"formula": "Ca3As2", "space_group": "R-3c", "property": "band gap", "method": {"name": "HSE06, without phonons or spin–orbit coupling, but for the values that name the coupling", "program": "dft", "known_error": "In our tests on 150 semiconductors to which it gave 1 to 4 eV, HSE06 missed the measured gap by 0.3 eV on average, and was up to about 1 eV too narrow in ionic ones."}, "caution": "The crystal's structure or ground state is in some doubt; see the notes after the results.", "values": {"band_gap_eV": 1.89, "gap_type": "direct", "valence_top_at": "Γ", "conduction_bottom_at": "Γ", "least_direct_gap_eV": 1.89, "band_gap_with_spin_orbit_eV": 1.87}, "structure": {"cell": {"a": 7.448, "c": 19.195}, "sites": [["Ca", "18e", 0.2906, 0, 0.25], ["As", "12c", 0, 0, 0.1429]], "relaxed_in": "r²SCAN+rVV10", "starting_structure": "a calculated one, made by putting other elements into a structure from the Materials Project or the Crystallography Open Database and relaxing it with the learned potential PET-OMat"}, "ground_state": {"method": "r²SCAN+rVV10", "program": "dft", "energy_above_hull_meV_per_atom": 62, "band_gap_eV": 1.69, "magnetic_order": "none"}, "notes_on_the_results": {"notes": ["The gap with spin–orbit coupling is HSE06's, less the 0.02 eV that the coupling takes from the gap in r²SCAN on this structure.", "The remaining notes are on the crystal's structure and ground state.", "The crystal lies 62 meV per atom above another structure of this formula, one from our own calculations in space group Pnma."]}, "run_times": {"this_property": ["HSE06 single point with band energies (10 atoms, 3×3×3 k-mesh, bands at 5 k-points): 23 s on 16 vCPUs (AMD EPYC).", "r²SCAN single point, 2 runs (10 atoms): 6 s (3×3×3 k-mesh) and 11 s (5×5×5 k-mesh) on 4 vCPUs (AMD EPYC).", "r²SCAN single point with band energies, 2 runs (10 atoms, 3×3×3 k-mesh): 7 s (bands at 4 k-points) and 11 s (bands at 32 k-points) on 4 vCPUs (AMD EPYC).", "r²SCAN+SOC single point with band energies (10 atoms, 3×3×3 k-mesh, with a search for the band edges over many further k-points): 12 s on 16 vCPUs (AMD EPYC).", "Together these used 12 vCPU-minutes.", "Of these, the runs added for a study of the band edges with spin–orbit coupling (methods run: r²SCAN, r²SCAN+SOC) used 5.5 vCPU-minutes.", "A calculation may also rest on runs that weren't added for it."]}}